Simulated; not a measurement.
{"formula": "SrGe(BO3)2", "space_group": "R-3", "property": "Bader charges", "method": {"name": "r²SCAN, with Bader's analysis of the density", "program": "our DFT code", "known_error": "In our tests on over 100 crystals, our DFT code's and VASP's mean charges of an element differed by 0.01 e in the median, and by about 0.3 e at most, in perchlorates, where our DFT code's match a calculation with all the electrons."}, "notes": ["A Bader charge is not an oxidation state: in a salt it's usually smaller, and in an alloy it also counts how the atoms share the space.", "Our own script averages the atoms' charges, and gives any maximum of the density on a bond between two like atoms of a non-metal or metalloid to those atoms.", "The remaining notes are on the crystal's structure and ground state.", "The gap in r²SCAN is typically 20 to 30% too narrow, by our tests."], "structure": {"cell": {"a": 4.781, "c": 16.403}, "sites": [["Sr", "3a", 0, 0, 0], ["Ge", "3b", 0, 0, 0.5], ["B", "6c", 0, 0, 0.2293], ["O", "18f", 0.02, 0.416, 0.9008]], "relaxed_in": "r²SCAN", "starting_structure": "a calculated one, made by putting other elements into a structure from the Materials Project or the Crystallography Open Database and relaxing it with the learned potential PET-OMat"}, "values": {"mean_charges_e": {"Sr": 1.69, "Ge": 2.64, "B": 2.42, "O": -1.53}, "mean_basin_volumes_Å3": {"Sr": 16.6, "Ge": 5.9, "B": 1.6, "O": 13.8}}, "ground_state": {"method": "r²SCAN", "program": "our DFT code", "energy_above_hull_meV_per_atom": 14, "magnetic_order": "none"}, "run_times": {"this_property": ["Our DFT code, r²SCAN single point with Bader charges (10 atoms, 432 k-points): 15 s on 4 vCPUs (AMD EPYC)."]}}